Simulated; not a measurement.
{"formula": "MnTeO3", "space_group": "Pnma", "property": "effective masses", "method": {"name": "r²SCAN+U without spin–orbit coupling or phonons, as the bare bands' conductivity masses, averaged over each edge's carriers at 300 K", "program": "The DFT code and BoltzTraP2 26.3.1", "known_error": "We have no test on magnets, whose masses depend strongly on the functional and the U."}, "notes": ["A carrier's mass is the harmonic mean over directions.", "The distance to the next band is the least at one k-point, among the states within 0.1 eV of the edge.", "Spin–orbit coupling on its heavy atoms can change the masses markedly.", "The moments are held in their order, which a real crystal may have lost at 300 K. Another order, even of nearly the same energy, can halve or double a heavy mass.", "These masses can depend strongly on the U, and with the same U two codes differed by a quarter in one of our tests. Real carriers in such a crystal may hop as small polarons, which are left out.", "Coordinates of k are in the reciprocal axes of the conventional cell.", "The remaining notes are on the crystal's structure and ground state.", "In our tests on oxides of divalent Mn or Ni, the gap in r²SCAN with a U was mostly too narrow, by up to 1.8 eV.", "r²SCAN+U can choose the wrong magnetic order, or give one to a crystal that really has none."], "caution": "The crystal's structure or ground state is in some doubt; see the notes after the results.", "values": {"electron_mass_mₑ": 0.97, "electron_masses_by_direction_mₑ": {"along c": 0.8, "along a": 1.1, "along b": 1.1}, "electron_density_of_states_mass_mₑ": 1.5, "effective_density_of_conduction_states_at_300_K_per_cm3": 4.6e+19, "conduction_bottom_at": "near k = (0.2, 0.5, 0.5)", "distance_to_the_next_conduction_band_of_its_spin_eV": 0.01, "hole_mass_mₑ": 2.6, "hole_masses_by_direction_mₑ": {"along b": 2.2, "along a": 2.7, "along c": 3.4}, "hole_density_of_states_mass_mₑ": 5.4, "effective_density_of_valence_states_at_300_K_per_cm3": 3.2e+20, "valence_top_at": "zone-boundary point k = (0.5, 0.5, 0)", "distance_to_the_next_valence_band_of_its_spin_eV": 0.0}, "structure": {"cell": {"a": 6.166, "b": 7.805, "c": 5.461}, "sites": [["Mn", "4a", 0, 0, 0], ["Te", "4c", 0.0051, 0.25, 0.4862], ["O", "4c", 0.4387, 0.25, 0.6748], ["O", "8d", 0.1793, 0.5711, 0.634]], "relaxed_in": "r²SCAN+U (U = 1.7 eV on Mn)", "starting_structure": "a calculated one from the Materials Cloud three-dimensional crystals database, as copied in the data set Massive Atomic Diversity"}, "ground_state": {"method": "r²SCAN+U", "program": "dft", "energy_above_hull_meV_per_atom": 38, "magnetic_order": "antiferromagnetic"}, "notes_on_the_results": {"notes": ["Two bands of one spin meet at the valence top.", "The remaining notes are on the crystal's structure and ground state.", "Learned potentials relaxed some other structures of this formula and put them higher, and DFT didn't calculate them, so one may still be lower."]}, "run_times": {"this_property": ["r²SCAN+U single point with band energies, 7 runs (20 atoms, 144 k-points, spin-polarised): from 15 s (bands at 1 k-point) to 55 s (bands at 281 k-points) on 16 vCPUs (AMD EPYC), summing to 4.0 min.", "BoltzTraP2, band interpolation and Boltzmann transport (20 atoms, 12 bands, 751 irreducible k-points): 32 s on 4 vCPUs (Intel Xeon).", "Together these used 67 vCPU-minutes."]}}